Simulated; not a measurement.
{"step": "AlClF* → AlF* + Cl*", "face": "NiAl(110)", "about": "Part of a network of reactions for the thermal atomic layer deposition of NiAl on itself. The slab was cut from the crystal at rev-vdW-DF2's lattice (a = 2.881 Å), and is 6.2 Å thick, with its lowest 50% of atoms held and Al and Ni outermost. In rev-vdW-DF2 it had the lowest surface energy of 8 endings of 5 low-index faces that aren't polar, each in its smallest cell, at chemical potentials midway between those of the film's equilibria with its two neighbouring solids. In rev-vdW-DF2's tests of this slab with Cl, CO and an adatom, a finer k-mesh than the energies' moved an energy of adsorption by up to 0.02 eV (1.2%), a wider cell (where the site was the same) by 0.01 eV (1.1%), and more held layers by 0.04 eV (2.9%), where the percentages are of those energies' mean size.", "method": "Plane-wave PAW DFT in our DFT code. rev-vdW-DF2 made the structures and vibrations, from starts that learned potentials proposed, and r²SCAN+rVV10, optB88-vdW and RPBE are single points on those structures. optB88-vdW is close kin to rev-vdW-DF2, so their agreement shows little, and RPBE has no dispersion, so it binds large fragments too weakly. A star marks what is adsorbed. Each fragment is alone in its cell on a clean face, where a film that grows is crowded and rough. Energies are electronic, with no zero-point energy unless they say so. The slab is Al32Ni32, with its lowest 32 atoms held, in a cell of 0.94 nm² by 22.5 Å, with a dipole correction. Its k-mesh is 2×2 shifted for structures and 3×3 for energies, which are extrapolated from a Gaussian smearing of 0.2 eV. Each energy had a search for lower electronic states. rev-vdW-DF2's also tested for a magnet, and the other methods have spin only where it found one. Wavenumbers are with the slab held still, so by the reduced mass the stretch of a bond to one of its atoms is too low, by up to about half where that atom is much the lighter. Reactants and products are each at their lowest found, and apart, from runs that aren't among those timed here. Atoms count as bonded within 1.22 times the sum of their covalent radii plus 0.1 Å, and hollows of different stacking aren't told apart.", "search": "The learned potential PET-MAD began 18 scans and 40 guesses with the bonds half made, and refined the lowest, which it also tried at 24 other places. Another learned potential climbed from 32 copies of the lowest tops. DFT tried 3 of the lowest paths, and a lower one may exist. Moves between sites and conformers are taken to be faster than the step. One calculator jumped between all these structures, which is the likely cause of any warning on its trajectory's energy.", "known_errors": ["Against 15 barriers of small molecules on Ru, Rh, Ir and NiAl, derived from measurements (three are those of functionals that match molecular beams, one of them RPBE), the mean absolute error was 0.41 eV (46% of the mean size) in rev-vdW-DF2, 0.50 (55%) in r²SCAN+rVV10, 0.35 (39%) in optB88-vdW and 0.16 (18%) in RPBE. On average rev-vdW-DF2 put the 7 from the gas 0.56 eV (77%) too low, the 5 splittings on the surface 0.29 eV (31%) too low and the 3 recombinations 0.28 eV (22%) too high. In rev-vdW-DF2, 29 differences between them of over 0.2 eV (0.87 on average) were 58% off, and 86% had the right sign. So rev-vdW-DF2 missed our pass mark (0.2 eV and 25%, with differences under 50% off and 85% right in sign). RPBE met it. Trends between faces are barely tested. No measured case had a halogen, a precursor or a large ligand, or was on Mo or a silicide.", "In all 26 whole reactions that were checked against tabulated enthalpies (of metal halides, carbonyls and RuO₄), all four methods put the way from the gaseous precursor to the film too far uphill, by a mean 1.6 to 1.9 eV a molecule (47% to 57% of the mean size). Their spread doesn't show this error, and how it's shared among the steps is unknown.", "A random 162 steps were searched again on PET-MAD alone, about three times as hard and from another seed. In rev-vdW-DF2 its top was over 0.1 eV lower (about 14% of a typical barrier) in 24, and that much higher in 11. Only 10 of the lower ones were converged saddles that lead to the products, and those were at most 0.5 eV lower.", "As a test of the program alone, VASP made r²SCAN+rVV10 single points on the same structures for 1099 steps of smaller fragments without spin. Its barriers differed from our DFT code's by a mean 0.004 eV (0.6% of their mean size), and by at most 0.03."], "outcome": "The top is a saddle that was converged on DFT's forces, with a negative curvature along its mode. DFT relaxations from its two sides gave the structures before and after it. Those could stop at 0.05 eV/Å, so either may be a shelf and no true minimum.", "top_above_the_reactants_eV": {"rev-vdW-DF2": 0.6, "r²SCAN+rVV10": 0.61, "optB88-vdW": 0.66, "RPBE": 0.72, "range": "0.12 eV, 19% of their mean size (0.06 eV without RPBE)"}, "reaction_energy_eV": {"rev-vdW-DF2": 0.56, "r²SCAN+rVV10": 0.54, "optB88-vdW": 0.63, "RPBE": 0.68, "range": "0.14 eV, 23% of their mean size (0.09 eV without RPBE)", "signs": "agree"}, "rates": {"about": "By transition-state theory, at kT/h over the highest in free energy of the top and the two sides, with no tunnelling, diffusion or count of equivalent paths. Where two fragments meet, a constant is per site, and is to be multiplied by both coverages. The adsorbate's atoms vibrate harmonically on a rigid slab, with imaginary modes and those under 50 cm⁻¹ raised to that, which understates the entropy of what is loosely bound.", "°C": [200, 300, 400], "forward": {"rev-vdW-DF2_zero_point_change_to_the_top_eV": -0.01, "rev-vdW-DF2_prefactor_over_the_top_at_300_°C_per_s": "4.4e+12", "log10_rate_constant_per_s": {"rev-vdW-DF2": [6.4, 7.5, 8.3], "r²SCAN+rVV10": [6.3, 7.4, 8.2], "optB88-vdW": [5.7, 7.0, 7.8], "RPBE": [5.1, 6.4, 7.4], "range": [1.3, 1.1, 0.9], "range_without_RPBE": [0.7, 0.5, 0.5]}}, "backward": {"rev-vdW-DF2_zero_point_change_to_the_top_eV": 0.0, "rev-vdW-DF2_prefactor_over_the_top_at_300_°C_per_s": "2.0e+12", "log10_rate_constant_per_s": {"rev-vdW-DF2": [12.0, 12.0, 12.1], "r²SCAN+rVV10": [11.7, 11.8, 11.9], "optB88-vdW": [12.0, 12.1, 12.1], "RPBE": [11.9, 12.0, 12.0], "range": [0.3, 0.3, 0.2], "range_without_RPBE": [0.3, 0.3, 0.2]}}}, "in_rev-vdW-DF2": {"apart": {"AlClF*": "Al to 2 Al and 2 Ni; F to 1 Al", "AlF*": "Al to 2 Al and 2 Ni", "Cl*": "Cl to 1 Al and 2 Ni"}, "along_the_path": {"before": {"eV_against_the_top_on_the_structures_mesh": -0.48, "parting_Al1–Cl2_Å": 2.22, "bonded": "Al to 2 Al and 2 Ni; Cl to 1 Al"}, "top": {"eV_against_the_top_on_the_structures_mesh": 0.0, "parting_Al1–Cl2_Å": 3.4, "bonded": "Al to 2 Al and 2 Ni; Cl to 1 Al and 1 Ni"}, "after": {"eV_against_the_top_on_the_structures_mesh": -0.01, "parting_Al1–Cl2_Å": 3.52, "bonded": "Al to 2 Al and 2 Ni; Cl to 1 Al and 2 Ni"}}, "at_the_top": {"bonds_to_the_slab_Å": {"Al1–Ni(s)": [2.35, 2.36], "Al1–Al(s)": [2.77, 2.79], "Cl2–Al(s)": [2.33], "Cl2–Ni(s)": [2.48]}, "own_bonds_Å": {"Al1–F3": 1.66}, "bader_charge_e": 0.03, "bader_charges_e": {"Al1": 1.61, "Cl2": -0.71, "F3": -0.87}, "work_function_eV": {"clean": 4.89, "with_it": 5.34}, "d_band_centre_of_the_bonded_atoms_when_clean_eV": -1.53, "largest_move_of_a_slab_atom_Å": 0.12, "wavenumbers_cm-1": "29 74 79 88 161 167 222 229 830", "structure_Å": "Al1 0.00 0.00 1.77; Cl2 2.90 -1.77 1.86; F3 -0.02 0.02 3.42; Al(s) -1.72 1.19 -0.05; Al(s) 1.70 -1.25 -0.06; Ni(s) 0.84 1.12 -0.13; Ni(s) -0.80 -1.19 -0.11; Ni(s) 4.25 -1.20 -0.14"}}, "doubts": ["Some of these results are doubtful; see the notes after them."], "notes_on_the_results": {"doubts": ["On a rigid slab the saddle has no imaginary mode, so its lowest one is left out of the rates."]}, "run_times": ["a search for a fragment's poses with the learned potential PET-MAD (67 atoms): 467 s on 16 vCPUs (AMD EPYC).", "a search for a step's saddles with the learned potential PET-MAD (67 atoms): 541 s on 16 vCPUs (AMD EPYC).", "rev-vdW-DF2 search for a saddle and its ends in our DFT code, with the learned potential PET-MAD choosing the steps, 2 runs (67 atoms): 257 to 314 s each on 16 vCPUs (AMD EPYC).", "rev-vdW-DF2 relaxation of a slab in our DFT code (64 atoms): 23 s on 16 vCPUs (AMD EPYC).", "rev-vdW-DF2 single point on a slab in our DFT code, with a search for lower electronic states, 3 runs (64 to 67 atoms): 11 to 189 s each on 16 vCPUs (AMD EPYC).", "r²SCAN+rVV10 single point on a slab in our DFT code, with a search for lower electronic states, 2 runs (64 to 67 atoms): 71 to 74 s each on 16 vCPUs (AMD EPYC).", "optB88-vdW single point on a slab in our DFT code, with a search for lower electronic states, 2 runs (64 to 67 atoms): 18 to 36 s each on 16 vCPUs (AMD EPYC).", "RPBE single point on a slab in our DFT code, with a search for lower electronic states, 2 runs (64 to 67 atoms): 17 to 27 s each on 16 vCPUs (AMD EPYC).", "searches for saddles and their ends with a learned potential, and not DFT (67 atoms): 19 s on one shared H100.", "rev-vdW-DF2 force constants of an adsorbate by finite differences in our DFT code (67 atoms): 196 s on 16 vCPUs (AMD EPYC)."]}